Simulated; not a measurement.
{"formula": "CaMgPtSn", "space_group": "Cmc2_1", "property": "Mössbauer parameters", "of": {"nucleus": "119Sn"}, "method": {"name": "r²SCAN", "program": "dft", "known_error": "In our tests its isomer shifts missed 27 measured ones by 0.12 mm/s on average, and its splittings were typically a quarter off, and too large for tin(II)."}, "notes": ["The parameters are for atoms at rest. Velocities are for the γ ray of 23.87 keV. The splitting has the sign of eQVzz, for the excited level's tabulated quadrupole moment Q of −132 mb (Stone, IAEA, INDC(NDS)-0833, 2021).", "The isomer shift is against CaSnO₃ or SnO₂, from the density at the nucleus by a straight line that is fitted to the measured shifts of 27 sites. How well it ranks similar crystals hasn't been tested.", "Spin–orbit coupling is left out, which can move the gradients at and beside Pt and Sn. In our tests it moved some heavy elements' by next to nothing, and Bi's in Bi₂Se₃ by over half.", "Where the asymmetry is near 1, the signs and Vzz's axis say little."], "structure": {"cell": {"a": 4.422, "b": 10.315, "c": 7.779}, "sites": [["Ca", "4a", 0, 0.0629, 0], ["Mg", "4a", 0, 0.3412, 0.1944], ["Pt", "4a", 0, 0.2212, 0.5044], ["Sn", "4a", 0, 0.3571, 0.8038]], "relaxed_in": "r²SCAN", "starting_structure": "a calculated one from the Open Quantum Materials Database"}, "values": {"sites": {"Sn": {"isomer_shift_mm_per_s": 1.69, "quadrupole_splitting_mm_per_s": 0.42, "Vzz_1e21_V_per_m2": -4.62, "asymmetry": 0.83, "Vzz_axis": "towards a neighbouring Mg"}}}, "ground_state": {"method": "r²SCAN", "program": "dft", "energy_above_hull_meV_per_atom": 0, "magnetic_order": "none"}, "notes_on_the_results": {"notes": ["By Löwdin's projections, Sn's valence shell holds 1.50 s and 3.48 p electrons, of which the p orbital along the axis of Vzz holds 1.16 electrons, and the two across it 1.16 each on average. These counts move charge from anions to cations, so they compare only between sites with like neighbours, and to about 0.03 electron. In our tests an imbalance of under 0.2 electron followed the gradient poorly. In a few test crystals an s electron was worth about +3.6 mm/s of shift, and a p electron −0.4."]}, "run_times": {"this_property": ["r²SCAN single point with electric field gradients, 2 runs (8 atoms): 17 s (1,024 k-points) and 27 s (2,240 k-points) on 16 vCPUs (AMD EPYC).", "r²SCAN single point (8 atoms, 540 k-points): 38 s on 4 vCPUs (AMD EPYC).", "Together these used 14 vCPU-minutes."]}}